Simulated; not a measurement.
{"formula": "BaZn2As2", "space_group": "Pnma", "property": "point defect", "of": {"defect": "Ba vacancy"}, "method": {"name": "HSE06 supercell at one k-point, with the atoms held where r²SCAN left them after a search in PBEsol, and corrected for its size", "program": "VASP 6.6.1, with our DFT code for the band gap and the permittivities, and pydefect 0.10.1 for the correction", "known_error": "This sort of defect wasn't checked systematically, but donors' levels deeper than 0.1 eV were 0.3 eV from measured ones on average, and anion vacancies' 0.5 eV."}, "notes": ["Charges from +2 to −2 were calculated, in a supercell of 60 atoms whose images lie 10.0 Å apart. There, at one mean-value k-point, away from Γ, VASP relaxed 20 defect structures with PBEsol, and then, with r²SCAN, the best at each charge that the defect held. A relaxation stops, often at its first step in the second functional, once it is predicted to gain under 4 meV more in the first or 8 meV in the second, and that gain is counted. One that runs out of steps may have up to 50 meV left. The size correction (after Kumagai and Oba) uses a static permittivity of 19 to 24 by axis, from our DFT code's perturbation theory with r²SCAN. That functional gives this crystal a direct gap of only 0.54 eV, so the permittivity is a rough one, from a coarse k-mesh that avoids the points of high symmetry.", "At a charge of 0 or above, the vacancy's holes can bond the anions around it in many ways. So further starting structures brought those anions together, or moved one towards the empty site. The most promising new structures, if any, were also relaxed in r²SCAN, and count where it finds them clearly lower. A still lower one isn't ruled out.", "A shallow level's depth isn't the hybrid's own, since the model takes its mass and permittivity from the study in r²SCAN."], "caution": "Some of these results are doubtful; see the notes after them.", "structure": {"cell": {"a": 10.032, "b": 4.246, "c": 10.874}, "sites": [["Ba", "4c", 0.247, 0.25, 0.3262], ["Zn", "4c", 0.048, 0.25, 0.6172], ["Zn", "4c", 0.099, 0.25, 0.0505], ["As", "4c", 0.3504, 0.25, 0.0399], ["As", "4c", 0.4788, 0.25, 0.6595]], "relaxed_in": "r²SCAN", "starting_structure": "a measured one from the Crystallography Open Database"}, "values": {"host_band_gap_eV": 0.78, "stable_charges": [0, -1, -2], "transition_levels": [{"charges": "0/-1", "above_valence_band_eV": 0.0, "below_conduction_band_eV": 0.78, "kind": "shallow acceptor"}, {"charges": "-1/-2", "above_valence_band_eV": 0.04, "below_conduction_band_eV": 0.74, "kind": "shallow acceptor"}]}, "ground_state": {"method": "r²SCAN", "program": "our DFT code", "energy_above_hull_meV_per_atom": 0, "magnetic_order": "none"}, "notes_on_the_results": {"notes": ["VASP then ran HSE06 on two of the defect's structures and on the perfect cell, with the atoms held. Those are the states that were stable in r²SCAN or might become so, and the hybrid hasn't tested any other charge. The valence-band top is the perfect cell's highest level, moved by r²SCAN's step from its k-point to the true top, and the gap of 0.8 eV is HSE06's by our DFT code.", "As the Fermi level rises through the gap, the defect's charge goes from 0 to −1, then −2. (0/−1) is shallow: no deeper state of its hole was found, and a hydrogen-like model with a calculated band mass of 0.32 free-electron masses binds it by under 0.01 eV. (−1/−2) is shallow: no deeper state of its hole was found, and a hydrogen-like model with a calculated band mass of 0.32 free-electron masses binds it by roughly 0.037 eV. No positive state was found to be stable in the gap.", "Counting from the valence-band top, the study from r²SCAN's energies, in the same gap, has (0/−1) shallow, under 0.01 eV from the valence-band top by a hydrogen-like model; (−1/−2) shallow, about 0.037 eV from the valence-band top by a hydrogen-like model.", "At a charge of −2, its 7 nearest As (at first 3.28 to 3.60 Å away) move by under 0.05 Å on average, and its 9 nearest Zn (at first 3.35 to 3.78 Å away) move by up to 0.3 Å inwards.", "In HSE06 some of the charge is in a band at a charge of −1, so that state is left out.", "These further numbers aren't settled. A state at a charge of −1 isn't counted, since some of the charge is in a band. If it is counted, then by HSE06's own states, at −1 and −2, (−1/−2) lies 0.03 eV above the valence-band top. The energy of so spread a hole depends on the cell. At its one k-point, the perfect crystal's highest filled level lies 0.26 eV below the valence-band top, and the hole gains up to 0.09 eV by exchange with itself.", "The remaining notes are on the crystal's structure and ground state.", "Learned potentials relaxed some other structures of this formula and put them higher, and DFT didn't calculate them, so one may still be lower.", "At its size, the gap in r²SCAN is typically 20 to 40% too narrow, by our tests, and can be under half the real one."]}, "run_times": {"this_property": ["Our DFT code, r²SCAN single point (20 atoms, 24 k-points): 17 s on 4 vCPUs (Intel Xeon 6975P-C).", "Our DFT code, HSE06 single point (20 atoms, 32 k-points): 1.8 min on 32 vCPUs (AMD EPYC).", "Our DFT code, r²SCAN single point with band energies (20 atoms, 63 k-points, bands at 4 k-points): 18 s on 4 vCPUs (AMD EPYC 9R45).", "Our DFT code, r²SCAN DFPT permittivity and Born charges with their ground state (20 atoms, 20 k-points): 46 s on one H100 GPU.", "Our DFT code, r²SCAN DFPT Γ-point phonons with their ground state (20 atoms, 20 k-points): 24 min on 16 vCPUs (AMD EPYC).", "pydefect, finite-size charge corrections, 10 runs: 2 to 3 s each on 4 vCPUs, summing to 26 s.", "Its runs, timed or not, include those on the perfect crystal, and the semilocal search for the defect's structures."]}}